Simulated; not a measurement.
{"formula": "Rb2CoRh2S4", "space_group": "Fmmm", "property": "refractive index and optical absorption", "method": {"name": "r²SCAN by independent particles, moved to HSE06's gap, without excitons, local fields, phonons or spin–orbit coupling", "program": "dft", "known_error": "We have no test on magnets, and in our tests on 54 other crystals with direct gaps over 1.2 eV, it missed the refractive index measured below the gap by 3% on average."}, "notes": ["In a magnet one shift for all transitions is crude, and those within an ion's own shell, which colour many such crystals, are missing.", "HSE06 can open a false gap in a magnetic chalcogenide, pnictide or intermetallic compound of V, Cr, Fe, Co or Ni that is really a metal, or make a real gap far too wide: in one of our tests three times the measured one.", "The onsets share the error of HSE06's gap. In our tests on 44 magnetic insulators of 3d metals, HSE06 missed the measured gap, mostly an edge of absorption, by 0.7 eV on average, and was usually too wide.", "Coordinates of k are in the reciprocal axes of the conventional cell.", "The remaining notes are on the crystal's structure and ground state.", "r²SCAN's large moments can open a gap in a chalcogenide or pnictide of Fe, Co or Ni that is really a metal, as FeSe is, though a real gap may also be over twice as wide.", "r²SCAN can choose the wrong magnetic order, or give one to a crystal that really has none."], "caution": "The crystal's structure or ground state is in some doubt; see the notes after the results.", "structure": {"cell": {"a": 6.034, "b": 9.975, "c": 14.031}, "sites": [["Rb", "8i", 0, 0, 0.3401], ["Co", "4a", 0, 0, 0], ["Rh", "8e", 0.25, 0.25, 0], ["S", "16m", 0, 0.1603, 0.1092]], "relaxed_in": "r²SCAN", "starting_structure": "a calculated one from the Open Quantum Materials Database"}, "values": {"refractive_index_at_long_wavelengths": 2.79, "electronic_permittivity": 7.8, "refractive_index_at_589_nm": 2.53, "refractive_index_at_589_nm_by_polarisation": {"along a": 2.86, "along b": 2.3, "along c": 2.57}, "birefringence_at_long_wavelengths": 0.533, "birefringence_at_589_nm": 0.559, "abbe_number": null, "onset_of_direct_absorption_at_1_per_μm_eV": 1.46, "onset_above_band_gap_eV": 0.32, "onset_of_direct_absorption_at_10_per_μm_eV": 1.59, "direct_absorption_at_589_nm_per_μm": 21, "efficiency_of_an_ideal_solar_cell_0.5_μm_thick_by_direct_absorption_percent": 24.8}, "ground_state": {"method": "r²SCAN", "program": "dft", "energy_above_hull_meV_per_atom": 0, "magnetic_order": "ferromagnetic", "kind_of_order_is_decided_in_this_method": false}, "notes_on_the_results": {"notes": ["Every transition is moved up by 0.62 eV, which makes the least direct gap 1.35 eV, as in HSE06. The band gap in HSE06 is 1.14 eV, and without a phonon or the flip of a spin nothing is absorbed between the two.", "The transition across r²SCAN's least direct gap, at the zone-boundary point k = (0, 1, 1), is weak: its Kane energy 2|p|²/m is 0.25 eV, as a mean over polarisations (0.00 along a, 0.00 along b and 0.76 along c). The first transition at that point whose mean Kane energy is 1 eV or more lies 1.18 eV higher.", "Some polarisation reaches 1 per μm at 1.36 eV, and at 1.66 eV all of them do, a spread of 0.31 eV. By axis, it is first reached at 1.66 eV along a, 1.48 eV along b and 1.36 eV along c.", "Up to 8 eV, the mean ε₂, smoothed by 0.1 eV, has peaks of 6.6 at 1.9 eV, 9.5 at 3.5 eV and 5.7 at 5.6 eV.", "Light of 589 nm lies above the direct gap, so the index there is the real part of a complex one, which we haven't tested and which can change fast with the wavelength. The mean index doesn't rise from 656 nm to 486, where it is 3.27 and 2.66, so it has no Abbe number.", "Sunlight (AM1.5G) offers 42.9 mA/cm² above the band gap of 1.14 eV, of which a film 500 nm thick on a mirror, with no reflection at its front, absorbs 32.0 by direct transitions. With only the radiative loss of a perfect absorber with that gap, a film's efficiency would be 24.8%.", "The remaining notes are on the crystal's structure and ground state.", "The magnetic order is undecided, since the lowest states are too close to rank with confidence.", "The gap depends on the order: in r²SCAN and on the same k-points, another state, with opposed spins and no net moment, has a gap that is 0.07 eV wider."]}, "run_times": {"this_property": ["HSE06 single point with band energies (9 atoms, 45 k-points, bands at 5 k-points, spin-polarised): 21 s on 16 vCPUs (AMD EPYC).", "r²SCAN single point with independent-particle optics (9 atoms, 192 k-points, 48-point k-mesh for the optics, 103 bands, k·p interpolation between the k-points, spin-polarised): 1.9 min on 4 vCPUs (Intel Xeon).", "r²SCAN single point with independent-particle optics (9 atoms, 192 k-points, 1 k-point for the optics, 29 empty bands, spin-polarised): 98 s on 4 vCPUs (Intel Xeon).", "Together these used 20 vCPU-minutes."]}}